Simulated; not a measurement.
{"formula": "AgInTe2", "space_group": "I-42d", "property": "a calculation that gave no result", "of": {"calculation": "band gap's change with temperature"}, "method": {"name": "the non-adiabatic theory of Allen, Heine and Cardona, with r²SCAN's electrons and harmonic phonons from displaced atoms in a supercell", "program": "dft"}, "notes": ["The remaining notes are on the crystal's structure and ground state.", "r²SCAN+rVV10 puts Cu's and Ag's filled d levels too high, so such a compound's gap is typically 0.6 to 1.1 eV too narrow, and can close.", "With spin–orbit coupling a gap in r²SCAN+rVV10 is usually too narrow, so it needn't be nearer the real one than the gap without."], "structure": {"cell": {"a": 6.481, "c": 12.74}, "sites": [["Ag", "4a", 0, 0, 0], ["In", "4b", 0, 0, 0.5], ["Te", "8d", 0.2459, 0.25, 0.125]], "relaxed_in": "r²SCAN+rVV10", "starting_structure": "a measured one from the Crystallography Open Database"}, "ground_state": {"method": "r²SCAN+rVV10", "program": "dft", "energy_above_hull_meV_per_atom": 0, "magnetic_order": "none"}, "notes_on_the_results": {"notes": ["The long polar waves need the crystal's Born charges, which couldn't be had. The response to a field didn't converge with the k-points."]}, "run_times": {"this_calculation": ["r²SCAN single point (8 atoms, 147 k-points): 17 s on 4 vCPUs (Intel Xeon).", "r²SCAN DFPT permittivity and Born charges with their ground state, 2 runs (8 atoms): 5.5 min (147 k-points, 320-point k-mesh for the field's response in a reduced basis) and 19 min (600 k-points, 1,920-point k-mesh for the field's response in a reduced basis) on 16 vCPUs (Intel Xeon).", "The learned potential PET-OMAD, relaxation, and quasi-harmonic phonons in supercells (8-atom unit cell): 1.8 min on 4 vCPUs (Intel Xeon).", "r²SCAN+rVV10 single point, 7 runs (8 atoms, 147 k-points): 32 to 41 s each on 4 vCPUs, summing to 4.2 min.", "r²SCAN+rVV10 single point with band energies, 7 runs (8 atoms, bands at 31 k-points): from 41 s (75 k-points) to 56 s (5×5×5 k-mesh) on 4 vCPUs (AMD EPYC), summing to 5.9 min.", "The learned potential PET-MAD, relaxation, and quasi-harmonic phonons in supercells (8-atom unit cell): 2.8 min on 4 vCPUs (Intel Xeon).", "Together these used 7.4 vCPU-hours."]}}